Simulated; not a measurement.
{"formula": "SrAgAs", "space_group": "P2_1/m", "property": "Bader charges", "method": {"name": "r²SCAN, with Bader's analysis of the density", "program": "our DFT code", "known_error": "In our tests on over 100 crystals, our DFT code's and VASP's mean charges of an element differed by 0.01 e in the median, and by about 0.3 e at most, in perchlorates, where our DFT code's match a calculation with all the electrons."}, "notes": ["Sites are numbered by element in the order of the structure's list, and are given only where an element's atoms differ by 0.05 e or more.", "A Bader charge is not an oxidation state: in a salt it's usually smaller, and in an alloy it also counts how the atoms share the space.", "Our own script averages the atoms' charges, and gives any maximum of the density on a bond between two like atoms of a non-metal or metalloid to those atoms.", "Electrons between the atoms, as in an electride, count as an atom's unless the density has a maximum there."], "caution": "The crystal's structure or ground state is in some doubt; see the notes after the results.", "structure": {"cell": {"a": 7.509, "b": 4.486, "c": 12.744, "beta": 90.33}, "sites": [["Sr", "2e", 0.0198, 0.25, 0.1256], ["Sr", "2e", 0.1626, 0.25, 0.4209], ["Sr", "2e", 0.5204, 0.25, 0.2014], ["Ag", "2e", 0.1519, 0.25, 0.7059], ["Ag", "2e", 0.5052, 0.25, 0.5895], ["Ag", "2e", 0.6535, 0.25, 0.9567], ["As", "2e", 0.2671, 0.25, 0.9254], ["As", "2e", 0.7397, 0.25, 0.4091], ["As", "2e", 0.7693, 0.25, 0.7479]], "relaxed_in": "r²SCAN", "starting_structure": "a calculated one from the Alexandria database"}, "values": {"mean_charges_e": {"Sr": 1.39, "Ag": -0.12, "As": -1.28}, "charges_of_unlike_sites_e": {"Ag1": -0.14, "Ag2": -0.07, "Ag3": -0.14, "As1": -1.28, "As2": -1.16, "As3": -1.39}, "mean_basin_volumes_Å3": {"Sr": 19.0, "Ag": 22.6, "As": 30.0}}, "ground_state": {"method": "r²SCAN", "program": "our DFT code", "energy_above_hull_meV_per_atom": 49, "magnetic_order": "none"}, "notes_on_the_results": {"notes": ["The remaining notes are on the crystal's structure and ground state.", "The crystal lies 49 meV per atom above another structure of this formula, a measured one (COD 7209311) in space group P6_3/mmc.", "The ground state's bands, in r²SCAN, touch or overlap only slightly, and that functional can close a real gap."]}, "run_times": {"this_property": ["Our DFT code, r²SCAN single point with Bader charges (18 atoms, 100 k-points): 21 s on 16 vCPUs (Intel Xeon)."]}}